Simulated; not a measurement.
{"formula": "Tl3Br7Cl", "space_group": "Cm", "property": "Bader charges", "method": {"name": "r²SCAN+rVV10, with Bader's analysis of the density", "program": "our DFT code", "known_error": "In our tests on over 100 crystals, our DFT code's and VASP's mean charges of an element differed by 0.01 e in the median, and by about 0.3 e at most, in perchlorates, where our DFT code's match a calculation with all the electrons."}, "notes": ["Sites are numbered by element in the order of the structure's list, and are given only where an element's atoms differ by 0.05 e or more.", "A Bader charge is not an oxidation state: in a salt it's usually smaller, and in an alloy it also counts how the atoms share the space.", "Our own script averages the atoms' charges, and gives any maximum of the density on a bond between two like atoms of a non-metal or metalloid to those atoms.", "The values leave out spin–orbit coupling.", "The remaining notes are on the crystal's structure and ground state.", "r²SCAN+rVV10 can choose the wrong magnetic order, or give one to a crystal that really has none."], "caution": "The crystal's structure or ground state is in some doubt; see the notes after the results.", "values": {"mean_charges_e": {"Tl": 1.08, "Br": -0.38, "Cl": -0.54}, "charges_of_unlike_sites_e": {"Tl1": 0.9, "Tl2": 1.16}, "mean_basin_volumes_Å3": {"Tl": 21.1, "Br": 36.8, "Cl": 29.6}}, "structure": {"cell": {"a": 12.477, "b": 8.036, "c": 9.194, "beta": 130.06}, "sites": [["Tl", "2a", 0, 0, 0], ["Tl", "4b", 0.2493, 0.2501, 0.5014], ["Br", "2a", 0.0367, 0, 0.3525], ["Br", "2a", 0.4497, 0, 0.6608], ["Br", "2a", 0.5495, 0, 0.3417], ["Br", "4b", 0.2249, 0.2535, 0.1887], ["Br", "4b", 0.2757, 0.2471, 0.8159], ["Cl", "2a", 0.9468, 0, 0.6472]], "relaxed_in": "r²SCAN+rVV10", "starting_structure": "a calculated one from the Alexandria database"}, "ground_state": {"method": "r²SCAN+rVV10", "program": "our DFT code", "energy_above_hull_meV_per_atom": 68, "magnetic_order": "antiferromagnetic"}, "notes_on_the_results": {"notes": ["The remaining notes are on the crystal's structure and ground state.", "In r²SCAN+rVV10, a gap as narrow as this crystal's is often half the real one, or less.", "By the formula's charges, its Tl has a partly filled s shell, so in the real crystal those ions may split into two valences, and have no moments. In our tests the lowest forms of BaBiO₃, SrBiO₃ and BiO₂ had two Bi sites and no moments."]}, "run_times": {"this_property": ["Our DFT code, r²SCAN+rVV10 single point with Bader charges (22 atoms, 128 k-points, spin-polarised): 89 s on 16 vCPUs (Intel Xeon)."]}}